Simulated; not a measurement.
{"formula": "TaAl10", "space_group": "Fd-3m", "property": "electric field gradients and quadrupole couplings", "method": {"name": "r²SCAN", "program": "dft", "known_error": "In our tests on 74 crystals, 83 quadrupole couplings of various elements lay typically 10% from the measured ones, and within 25% four times in five, though small ones can be far off."}, "notes": ["The gradients are for atoms at rest. Vzz is the tensor's principal value of largest size. A coupling is the size of eQVzz/h, for the isotope's tabulated quadrupole moment Q (Stone, IAEA, INDC(NDS)-0833, 2021). A site's number counts its element's sites in the structure's order.", "Spin–orbit coupling is left out, which can move the gradients at and beside Ta. In our tests it moved some heavy elements' by next to nothing, and Bi's in Bi₂Se₃ by over half."], "caution": "Some of these results are doubtful; see the notes after them.", "structure": {"origin_choice": 2, "cell": {"a": 14.596}, "sites": [["Ta", "16c", 0, 0, 0], ["Al", "16d", 0.5, 0.5, 0.5], ["Al", "48f", 0.2672, 0.125, 0.125], ["Al", "96g", 0.0605, 0.0605, 0.821]], "relaxed_in": "r²SCAN", "starting_structure": "a guess, made by putting other elements into another crystal's structure, and relaxing or resizing it with learned potentials"}, "values": {"sites": {"Ta": {"Vzz_1e21_V_per_m2": -15.1, "asymmetry": 0.0, "isotope": "181Ta", "quadrupole_coupling_size_MHz": 1155, "highest_NQR_line_MHz": 247}, "Al1": {"Vzz_1e21_V_per_m2": 0.74, "asymmetry": 0.0, "Vzz_axis": "along ⟨111⟩", "isotope": "27Al", "quadrupole_coupling_size_MHz": 2.62, "highest_NQR_line_MHz": 0.787}, "Al2": {"Vzz_1e21_V_per_m2": -4.85, "asymmetry": 0.13, "Vzz_axis": "along ⟨110⟩ (towards a neighbouring Ta)", "isotope": "27Al", "quadrupole_coupling_size_MHz": 17.2, "highest_NQR_line_MHz": 5.14}, "Al3": {"Vzz_1e21_V_per_m2": 1.81, "asymmetry": 0.51, "Vzz_axis": "along ⟨110⟩", "isotope": "27Al", "quadrupole_coupling_size_MHz": 6.42, "highest_NQR_line_MHz": 1.84}}}, "ground_state": {"method": "r²SCAN", "program": "dft", "energy_above_hull_meV_per_atom": 63, "magnetic_order": "none"}, "notes_on_the_results": {"notes": ["At Al1, a coarser mesh of k-points changes the gradient by 11%.", "By Löwdin's projections, Al1's p orbital along the axis of Vzz holds 0.60 electrons, and the two across it 0.63 each on average; Al2's p orbital along the axis of Vzz holds 0.83 electrons, and the two across it 0.62 each on average; Al3's p orbital along the axis of Vzz holds 0.66 electrons, and the two across it 0.73 each on average. These counts move charge from anions to cations, so they compare only between sites with like neighbours, and to about 0.03 electron. In our tests such counts followed large changes of a gradient, but not always those of about 10%.", "At Ta, a coarser mesh of k-points may change the gradient by up to a quarter, or by 0.04 × 10²¹ V/m² where it is small."]}, "run_times": {"this_property": ["r²SCAN single point with electric field gradients, 2 runs (44 atoms): 6 s (5×5×5 k-mesh) and 7 s (4×4×4 k-mesh) on 16 vCPUs (Intel Xeon).", "r²SCAN single point (44 atoms, 5×5×5 k-mesh): 7 s on 16 vCPUs (AMD EPYC).", "Together these used 5.3 vCPU-minutes."]}}